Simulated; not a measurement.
{"formula": "HfFe2Si2", "space_group": "Pbcm", "property": "plasma frequency and Fermi velocity", "method": {"name": "r²SCAN", "program": "The DFT code and BoltzTraP2 26.3.1", "known_error": "In our tests on 28 metals, its plasma frequencies missed the measured ones by 13% in the median and were mostly too high, most of all in the magnets Fe and FeSn, at 1.7 and 2.6 times the measured."}, "notes": ["BoltzTraP2 interpolated the bands from 156 irreducible k-points. The sums over the Fermi surface are at 300 K, without spin–orbit coupling. The plasma frequency is Drude's, unscreened. All electrons are taken to have one mean free path λ, which isn't calculated. Correlations that make electrons heavier are left out.", "These are the figures of the magnetic order that is given, and can change much with that order.", "The remaining notes are on the crystal's structure and ground state.", "r²SCAN can give a metal moments that are too large, or that the real one lacks, and can choose the wrong order."], "structure": {"cell": {"a": 7.42, "b": 7.1, "c": 4.992}, "sites": [["Hf", "4d", 0.2476, 0.1005, 0.25], ["Fe", "4c", 0.6135, 0.25, 0], ["Fe", "4d", 0.1103, 0.4865, 0.25], ["Si", "4c", 0.9425, 0.25, 0], ["Si", "4d", 0.4162, 0.4501, 0.25]], "relaxed_in": "r²SCAN", "starting_structure": "a calculated one from the Materials Project"}, "values": {"plasma_frequency_eV": 1.63, "rms_fermi_velocity_1e5_m_per_s": 1.63, "resistivity_times_mean_free_path_1e-16_ohm_m2": 32.2, "lowest_plasma_frequency_eV": 1.35, "highest_plasma_frequency_eV": 1.8, "resistivity_times_mean_free_path_along_best_axis_1e-16_ohm_m2": 26.1, "resistivity_times_mean_free_path_along_worst_axis_1e-16_ohm_m2": 48.0}, "ground_state": {"method": "r²SCAN", "program": "dft", "energy_above_hull_meV_per_atom": 0, "magnetic_order": "antiferromagnetic"}, "notes_on_the_results": {"notes": ["The plasma frequency is 1.80 eV along a, 1.72 along b and 1.35 along c, with a root mean square of 1.63.", "The resistivity times λ is 26.1 × 10⁻¹⁶ Ω m² along b, 29.4 along a and 48.0 along c, with a harmonic mean of 32.2."]}, "run_times": {"this_property": ["r²SCAN single point with band energies, 3 runs (20 atoms, 350 k-points, spin-polarised): from 81 s (bands at 60 k-points) to 2.3 min (bands at 320 k-points) on 16 vCPUs (AMD EPYC), summing to 5.6 min.", "BoltzTraP2, band interpolation and Boltzmann transport, 2 runs (20 atoms, 14 bands): 3 s (60 irreducible k-points) and 3 s (156 irreducible k-points) on 4 vCPUs (AMD EPYC).", "Together these used 91 vCPU-minutes."]}}